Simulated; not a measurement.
{"formula": "La8AgAl2", "space_group": "Immm", "property": "plasma frequency and Fermi velocity", "method": {"name": "r²SCAN", "program": "The DFT code and BoltzTraP2 26.3.1", "known_error": "In our tests on 28 metals, its plasma frequencies missed the measured ones by 13% in the median and were mostly too high, most of all in the magnets Fe and FeSn, at 1.7 and 2.6 times the measured."}, "notes": ["BoltzTraP2 interpolated the bands from 1976 irreducible k-points. The sums over the Fermi surface are at 300 K, without spin–orbit coupling. The plasma frequency is Drude's, unscreened. All electrons are taken to have one mean free path λ, which isn't calculated. Correlations that make electrons heavier are left out."], "values": {"plasma_frequency_eV": 2.44, "rms_fermi_velocity_1e5_m_per_s": 2.46, "resistivity_times_mean_free_path_1e-16_ohm_m2": 21.8, "lowest_plasma_frequency_eV": 2.2, "highest_plasma_frequency_eV": 2.56, "resistivity_times_mean_free_path_along_best_axis_1e-16_ohm_m2": 20.2, "resistivity_times_mean_free_path_along_worst_axis_1e-16_ohm_m2": 25.5}, "structure": {"cell": {"a": 5.158, "b": 9.04, "c": 14.784}, "sites": [["La", "4g", 0, 0.339, 0], ["La", "4i", 0, 0, 0.1431], ["La", "8l", 0, 0.218, 0.3468], ["Ag", "2b", 0, 0.5, 0.5], ["Al", "4j", 0.5, 0, 0.2977]], "relaxed_in": "r²SCAN", "starting_structure": "a calculated one from the Alexandria database"}, "ground_state": {"method": "r²SCAN", "program": "dft", "energy_above_hull_meV_per_atom": 83, "magnetic_order": "none"}, "notes_on_the_results": {"notes": ["The plasma frequency is 2.56 eV along b, 2.55 along a and 2.20 along c, with a root mean square of 2.44. On their own k-mesh, these sums have 1.18 states per eV and atom at the Fermi level.", "The resistivity times λ is 20.2 × 10⁻¹⁶ Ω m² along b, 20.5 along a and 25.5 along c, with a harmonic mean of 21.8."]}, "run_times": {"this_property": ["r²SCAN single point with band energies, 10 runs (11 atoms, 135 k-points): from 14 s (bands at 54 k-points) to 81 s (bands at 320 k-points) on 16 vCPUs, summing to 9.1 min.", "BoltzTraP2, band interpolation and Boltzmann transport, 5 runs (11 atoms, 10 bands): from 3 s (54 irreducible k-points) to 22 s (1,976 irreducible k-points) on 4 vCPUs (AMD EPYC), summing to 38 s.", "Together these used 2.5 vCPU-hours."]}}